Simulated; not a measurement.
{"formula": "Ni9SnGe2", "space_group": "P4/mmm", "property": "band gap", "method": {"name": "HSE06, without phonons or spin–orbit coupling", "program": "dft", "known_error": "In our tests HSE06 closed several narrow gaps, of up to 0.3 eV, and an optical one of 0.75 eV. A zero can also be false where the real crystal has a lower symmetry."}, "caution": "Some of these results are doubtful; see the notes after them.", "values": {"band_gap_eV": 0.0, "sizes_of_the_largest_moments_within_atomic_spheres_μB": {"Ni": 0.39}}, "structure": {"cell": {"a": 3.594, "c": 10.714}, "sites": [["Ni", "1a", 0, 0, 0], ["Ni", "2e", 0, 0.5, 0.5], ["Ni", "2g", 0, 0, 0.3388], ["Ni", "4i", 0, 0.5, 0.1781], ["Sn", "1c", 0.5, 0.5, 0], ["Ge", "2h", 0.5, 0.5, 0.3379]], "relaxed_in": "r²SCAN", "starting_structure": "a calculated one from the Alexandria database"}, "ground_state": {"method": "r²SCAN", "program": "dft", "energy_above_hull_meV_per_atom": 9, "band_gap_eV": 0.0, "band_gap_with_spin_orbit_eV": 0.0, "magnetic_order": "ferromagnetic", "kind_of_order_is_decided_in_this_method": false}, "notes_on_the_results": {"notes": ["Neither spin has a gap at the Fermi level in HSE06.", "HSE06's run for the gap ends with other moments than the ground state's: the net moment per formula unit goes from 0.44 to 2.22 μB and the moment on one Ni goes from 0.04 to 0.39 μB.", "The remaining notes are on the crystal's structure and ground state.", "The magnetic order is undecided, since the lowest states are too close to rank with confidence. DFT often gives a metal weak moments that the real one lacks, so this one's may not be real."]}, "run_times": {"this_property": ["HSE06 single point with band energies (12 atoms, 128 k-points, bands at 1 k-point, spin-polarised): 2.9 min on 16 vCPUs (AMD EPYC)."]}}